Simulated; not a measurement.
{"formula": "CsYHgSe3", "space_group": "Cmcm", "property": "an insulator's quasiparticle gap, as photoemission measures it", "method": {"name": "G₀W₀, starting from the crystal as relaxed in r²SCAN+rVV10", "program": "dft", "settings": {"start": "HSE06"}, "as_run": ["G₀W₀ from HSE06, by the DFT code, on the structure that r²SCAN+rVV10 relaxed in the DFT code, with the screening's full dependence on frequency and without spin–orbit coupling or phonons."], "by_quantity": ["band gap, least direct gap: G₀W₀ from HSE06"], "in_general": "One step of many-body perturbation theory corrects a starting functional's band edges for screened exchange and correlation. Excitons, phonons and spin–orbit coupling, which usually lower absorption edges, are left out. Started from r²SCAN it averaged 0.1 eV above 24 simple solids' measured gaps, and started from HSE06 0.3, scattering by 0.2. From r²SCAN, shallow filled d levels left gaps too narrow, by 1.4 eV in CuCl and 0.5 in ZnO, probably partly because our basis is incomplete. The DFT code calculates the quasiparticle levels. Our own scripts extrapolate them in plane waves and k-points, interpolate the corrections onto the crystal's denser bands, and for heavy atoms may estimate spin–orbit coupling from its effect in r²SCAN."}, "notes": ["G₀W₀ from HSE06, by the DFT code, on the structure that r²SCAN+rVV10 relaxed in the DFT code, with the screening's full dependence on frequency and without spin–orbit coupling or phonons."], "values": {"band_gap_by_G₀W₀_from_HSE06_in_eV": 3.0, "least_direct_gap_by_G₀W₀_from_HSE06_in_eV": 3.0, "excess_of_the_least_direct_gap_over_the_band_gap_by_G₀W₀_from_HSE06_in_eV": 0}, "structure": {"cell": {"a": 4.237, "b": 15.836, "c": 11.044}, "sites": [["Cs", "4c", 0, 0.2563, 0.25], ["Y", "4a", 0, 0, 0], ["Hg", "4c", 0, 0.549, 0.25], ["Se", "4c", 0, 0.9401, 0.25], ["Se", "8f", 0, 0.3777, 0.5401]], "relaxed_in": "r²SCAN+rVV10", "starting_structure": "a measured one from the Crystallography Open Database"}, "notes_on_the_results": {"notes": ["Band gap by G₀W₀: 3.00 eV, direct, at Γ.", "In HSE06, G₀W₀'s two edge states lie 2.36 eV apart. With bare exact exchange in place of HSE06's exchange and correlation they would lie 7.7 eV apart, so screening takes back 4.7 eV. The quasiparticles' weights Z are 0.79 at the top and 0.82 at the bottom.", "Convergence: 20 k-points, with the screening and the empty bands cut off at 100 eV, give an unconverged 2.89 eV. Extrapolating the mesh, from 10 and 20 points, changes that by +0.02 eV. Extrapolating the basis, by runs with harder PAW files and cutoffs of up to 260 eV on a coarser mesh, from r²SCAN, and by a remainder that is fitted to higher cutoffs in small cells, changes it by +0.10 eV. The numerical error is about ±0.06 eV, mostly from the basis.", "Spin–orbit coupling narrows r²SCAN's gap by 0.09 eV."], "on_the_method": {"caveats": ["The numerical error is about ±0.06 eV, mostly from the basis."], "uncertainty_of_the_calculation": {"band gap": "0.06 eV"}}}, "run_times": {"this_calculation": ["G₀W₀@HSE06 quasiparticle energies with their ground state, 2 runs (12 atoms, 929 bands, 100 eV screening cutoff): 40 s (10 k-points) and 2.2 min (20 k-points) on 16 vCPUs (Intel Xeon).", "G₀W₀@r²SCAN quasiparticle energies with their ground state, 2 runs (12 atoms, 4 k-points): 35 s (929 bands, 100 eV screening cutoff) and 75 s (993 bands, 105 eV screening cutoff) on 4 vCPUs (AMD EPYC).", "G₀W₀@r²SCAN quasiparticle energies with their ground state (12 atoms, 4 k-points, 1,871 bands, 165 eV screening cutoff): 49 s on 16 vCPUs (AMD EPYC).", "G₀W₀@r²SCAN quasiparticle energies with their ground state (12 atoms, 4 k-points, 3,615 bands, 260 eV screening cutoff): 97 s on 60 vCPUs (AMD EPYC).", "r²SCAN+rVV10 single point with band energies (12 atoms, 24 k-points, bands at 8 k-points): 10 s on 4 vCPUs (AMD EPYC).", "r²SCAN single point, 2 runs (12 atoms): 8 s (24 k-points) and 15 s (120 k-points) on 4 vCPUs (AMD EPYC).", "r²SCAN single point with band energies (12 atoms, 24 k-points, bands at 49 k-points): 21 s on 16 vCPUs (Intel Xeon).", "r²SCAN single point with band energies (12 atoms, 24 k-points, bands at 4 k-points): 8 s on 4 vCPUs (AMD EPYC).", "r²SCAN+SOC single point with band energies (12 atoms, 24 k-points, with a search for the band edges over many further k-points): 21 s on 16 vCPUs (Intel Xeon).", "Together these used 3.0 vCPU-hours."]}}